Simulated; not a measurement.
{"formula": "SrMg3Al", "space_group": "P2_1/m", "property": "relaxed structure and formation energy", "method": {"name": "r²SCAN", "program": "dft", "known_error": "On alloys and other crystals with few anions or none in our tests, it missed measured formation enthalpies by 0.05 eV per atom and volumes by 1.5% on average. Its competing phases and elements may have used any of our builds. Put on one zero, their energies agreed within 0.13 meV per atom in nine of ten, but about one magnetic run in fifty ended in another state."}, "notes": ["A learned potential took the relaxation's first steps, and DFT finished it. No distortion of lower symmetry was looked for, except any that an order of spins or orbitals brings, so the crystal may be unstable against one.", "The hull is built from a list of measured and predicted phases of these elements, in the same method. Most of those were relaxed by a learned potential and then loosely by DFT, which in a few left the potential's cell as it was.", "The states at the Fermi level are averaged over about 0.1 eV.", "A label such as Mg1 counts that element's sites, in the structure's order.", "The formation energy is relative to fcc Sr (ferromagnetic in r²SCAN, unlike the real metal; the moments lower that metal by about 8 meV per Sr atom), hcp Mg and fcc Al.", "Our list of phases has no other structure of this formula, so none was compared."], "structure": {"cell": {"a": 7.696, "b": 4.613, "c": 8.022, "beta": 106.47}, "sites": [["Sr", "2e", 0.1956, 0.25, 0.1772], ["Mg", "2e", 0.0888, 0.25, 0.6394], ["Mg", "2e", 0.6581, 0.25, 0.476], ["Mg", "2e", 0.6599, 0.25, 0.1067], ["Al", "2e", 0.4727, 0.25, 0.742]], "relaxed_in": "r²SCAN", "before_relaxation": {"source": "a calculated one from the Alexandria database", "space_group": "P2_1/m", "cell": {"a": 7.715, "b": 4.567, "c": 8.13, "beta": 106.42}, "sites": [["Sr", "2e", 0.1941, 0.25, 0.1773], ["Mg", "2e", 0.0893, 0.25, 0.641], ["Mg", "2e", 0.6581, 0.25, 0.4766], ["Mg", "2e", 0.6604, 0.25, 0.1053], ["Al", "2e", 0.4753, 0.25, 0.7424]]}}, "values": {"formation_energy_eV_per_atom": -0.086, "energy_above_hull_meV_per_atom": 49, "cohesive_energy_eV_per_atom": 2.19, "band_gap_eV": 0.0, "states_at_fermi_level_per_eV_per_atom": 0.49, "unenhanced_sommerfeld_coefficient_mJ_per_K2_per_mol_of_atoms": 1.15, "density_g_per_cm3": 2.28, "volume_Å3_per_atom": 27.31, "magnetic_order": "none", "dimensions_of_bonding": 3, "is_polar": false, "nearest_neighbours_Å": {"Mg–Al": 2.83, "Sr–Al": 3.36}, "neighbours": {"Sr": "2 Al at 3.36 Å, 11 Mg at 3.54 to 4.16 Å and 2 Sr at 4.20 Å", "Mg1": "1 Al at 2.83 Å, 7 Mg at 3.20 to 3.32 Å and 4 Sr (2 at 3.76, 1 at 4.02 and 1 at 4.16 Å)", "Mg2": "3 Al (1 at 2.88 and 2 at 2.90 Å), 6 Mg at 2.97 to 3.45 Å and 3 Sr (2 at 3.54 and 1 at 3.68 Å) [distorted cuboctahedron]", "Mg3": "3 Al (1 at 2.87 and 2 at 2.92 Å), 5 Mg (1 at 2.97, 2 at 3.31 and 2 at 3.45 Å) and 4 Sr (2 at 3.63, 1 at 3.77 and 1 at 4.00 Å) [distorted cuboctahedron]", "Al": "7 Mg at 2.83 to 2.92 Å and 2 Sr at 3.36 Å"}, "lowest_mixture_of_other_formulas": [{"formula": "Sr2Mg17", "space_group": "P6_3/mmc", "share_of_atoms": 0.441, "formation_energy_eV_per_atom": -0.053, "structure_is_from": "the Materials Project"}, {"formula": "SrAl2", "space_group": "Imma", "share_of_atoms": 0.3, "formation_energy_eV_per_atom": -0.3, "structure_is_from": "the Materials Project"}, {"formula": "Sr6Mg23", "space_group": "Fm-3m", "share_of_atoms": 0.259, "formation_energy_eV_per_atom": -0.082, "structure_is_from": "the Materials Project"}], "energy_above_that_mixture_meV_per_atom": 49}, "notes_on_the_results": {"notes": ["No moments survive from a start with parallel spins. The first, coarse run had moments, which died in the relaxation."]}, "run_times": {"relaxation_and_ground_state": ["The learned potential PET-MAD, first guess at the structure, which DFT may not use (10 atoms): 10 s on 4 vCPUs (AMD EPYC).", "r²SCAN single point, 2 runs (10 atoms): 9 s (120 k-points, light settings) and 19 s (32 k-points, spin-polarised) on 4 vCPUs (AMD EPYC).", "r²SCAN single point, 2 runs (10 atoms): 7 s (120 k-points, spin-polarised, light settings) and 10 s (320 k-points) on 16 vCPUs (AMD EPYC).", "r²SCAN relaxation, 3 runs (10 atoms, 4 steps): from 19 s (320 k-points) to 23 s (144 k-points, spin-polarised) on 16 vCPUs (AMD EPYC), summing to 62 s.", "r²SCAN single point with band energies (10 atoms, 180 k-points, bands at 252 k-points): 10 s on 16 vCPUs (AMD EPYC).", "Together these used 26 vCPU-minutes."]}}